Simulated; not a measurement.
{"formula": "Sr2CoF6", "space_group": "P2_1/c", "property": "electric field gradients and quadrupole couplings", "method": {"name": "r²SCAN+U (U = 2.3 eV on Co)", "program": "dft", "known_error": "In our tests on 74 crystals, none a known magnet or with a U, 83 quadrupole couplings lay typically 10% from the measured ones, but small ones can be far off, and in four salts with nearly degenerate d orbitals Fe's Mössbauer splittings were mostly 1.6 to 3 times too large."}, "notes": ["The gradients are for atoms at rest. Vzz is the tensor's principal value of largest size. A coupling is the size of eQVzz/h, for the isotope's tabulated quadrupole moment Q (Stone, IAEA, INDC(NDS)-0833, 2021). A site's number counts its element's sites in the structure's order.", "The gradients are those of the magnetic state, whose order, uneven filling of the orbitals or slight distortion can give a site a gradient or an asymmetry that the structure's symmetry forbids. Where it makes a site's atoms differ, the largest is given. An NQR line leaves out the hyperfine field of that order, which would split it.", "The remaining notes are on the crystal's structure and ground state.", "In our tests on five chlorides and bromides, the gap in r²SCAN with a U was up to 1.5 eV too narrow. We have tested no fluoride, whose gap may be several eV too narrow.", "r²SCAN+U can choose the wrong magnetic order, or give one to a crystal that really has none."], "caution": "The crystal's structure or ground state is in some doubt; see the notes after the results.", "values": {"sites": {"Sr": {"Vzz_1e21_V_per_m2": -4.45, "asymmetry": 0.49, "isotope": "87Sr", "quadrupole_coupling_size_MHz": 32.8, "highest_NQR_line_MHz": 5.36}, "Co": {"Vzz_1e21_V_per_m2": 10.4, "asymmetry": 0.61, "Vzz_axis": "at 64° to its shortest bond (to F)", "isotope": "59Co", "quadrupole_coupling_size_MHz": 105, "highest_NQR_line_MHz": 21.7}, "F1": {"Vzz_1e21_V_per_m2": 3.85, "asymmetry": 0.45}, "F2": {"Vzz_1e21_V_per_m2": 4.66, "asymmetry": 0.73}, "F3": {"Vzz_1e21_V_per_m2": 3.53, "asymmetry": 0.53}}}, "structure": {"cell": {"a": 5.308, "b": 6.546, "c": 8.975, "beta": 121.91}, "sites": [["Sr", "4e", 0.2831, 0.1047, 0.7388], ["Co", "2a", 0, 0, 0], ["F", "4e", 0.1348, 0.0434, 0.251], ["F", "4e", 0.1964, 0.7148, 0.0627], ["F", "4e", 0.372, 0.1499, 0.0513]], "relaxed_in": "r²SCAN+U (U = 2.3 eV on Co)", "starting_structure": "a calculated one from the Alexandria database"}, "ground_state": {"method": "r²SCAN+U", "program": "dft", "energy_above_hull_meV_per_atom": 54, "magnetic_order": "ferromagnetic", "kind_of_order_is_decided_in_this_method": false}, "notes_on_the_results": {"notes": ["By Löwdin's projections, Co's d orbitals hold 7.20 electrons, and dxy + dx²−y² − (dxz + dyz)/2 − dz² is +0.33, with z along the axis of Vzz. These counts move charge from anions to cations, so they compare only between sites with like neighbours, and to about 0.03 electron. A positive imbalance makes Vzz more positive, but uneven p orbitals, which aren't counted, often outweigh it.", "The remaining notes are on the crystal's structure and ground state.", "The magnetic order is undecided, since the lowest states are too close to rank with confidence.", "The electrons with a U may settle in several states, and this is the lowest that a search found in this cell."]}, "run_times": {"this_property": ["r²SCAN+U single point with electric field gradients (18 atoms, 144 k-points, spin-polarised): 29 s on 16 vCPUs (AMD EPYC).", "r²SCAN+U single point (18 atoms, 144 k-points, spin-polarised): 61 s on 16 vCPUs (AMD EPYC).", "Together these used 24 vCPU-minutes."]}}